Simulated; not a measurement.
{"formula": "Bi4(P2Se6)3", "space_group": "P-1", "property": "point defect", "of": {"defect": "F on Se's site", "site": ["Se", "2i", 0.1725, 0.7771, 0.3009]}, "method": {"name": "HSE06 supercell at one k-point, with the atoms held where r²SCAN+rVV10 left them after a search in PBEsol, and corrected for its size", "program": "VASP 6.6.1, with our DFT code for the band gap and the permittivities, and pydefect 0.10.1 for the correction", "known_error": "Twenty donors' levels were 0.13 eV from measured ones on average, but the eight deeper than 0.1 eV were 0.3 off and the worst 1.2."}, "notes": ["Only the nearest neighbours are listed, so longer bonds may be left out.", "The remaining notes are on the crystal's structure and ground state.", "Without spin–orbit coupling, the gap in r²SCAN+rVV10 of a compound of Pb, Bi or Po can be far wider than the real one, as it is in PbTe and Bi₂Te₃.", "With spin–orbit coupling a gap in r²SCAN+rVV10 is usually too narrow, so it needn't be nearer the real one than the gap without."], "caution": "Some of these results are doubtful; see the notes after them.", "structure": {"cell": {"a": 6.796, "b": 12.261, "c": 17.899, "alpha": 93.81, "beta": 90.43, "gamma": 91.58}, "sites": [["Bi", "2i", 0.0211, 0.1001, 0.1128], ["Bi", "2i", 0.0664, 0.4673, 0.8108], ["Bi", "2i", 0.4317, 0.9721, 0.3103], ["Bi", "2i", 0.4704, 0.6053, 0.6158], ["P", "2i", 0.0525, 0.1647, 0.7716], ["P", "2i", 0.0611, 0.4894, 0.4423], ["P", "2i", 0.0732, 0.8248, 0.113], ["P", "2i", 0.4278, 0.4131, 0.1512], ["P", "2i", 0.4308, 0.0792, 0.4872], ["P", "2i", 0.4523, 0.7468, 0.8197], ["Se", "2i", 0.1168, 0.9888, 0.7494], ["Se", "2i", 0.1203, 0.3179, 0.4193], ["Se", "2i", 0.1432, 0.6553, 0.0835], ["Se", "2i", 0.155, 0.3782, 0.0861], ["Se", "2i", 0.1593, 0.4362, 0.6271], ["Se", "2i", 0.1725, 0.7771, 0.3009], ["Se", "2i", 0.1651, 0.0294, 0.4216], ["Se", "2i", 0.1677, 0.1043, 0.9519], ["Se", "2i", 0.1986, 0.7008, 0.7463], ["Se", "2i", 0.3009, 0.1887, 0.244], ["Se", "2i", 0.3144, 0.2706, 0.779], ["Se", "2i", 0.3273, 0.9396, 0.114], ["Se", "2i", 0.3344, 0.5949, 0.446], ["Se", "2i", 0.3514, 0.8501, 0.5869], ["Se", "2i", 0.3552, 0.5102, 0.9203], ["Se", "2i", 0.3643, 0.1668, 0.5938], ["Se", "2i", 0.3753, 0.5095, 0.258], ["Se", "2i", 0.3886, 0.8322, 0.9267]], "relaxed_in": "r²SCAN+rVV10", "starting_structure": "a measured one from the Crystallography Open Database"}, "values": {"host_band_gap_eV": 2.04, "stable_charges": null, "transition_levels": [{"charges": "+1/-1", "above_valence_band_eV": null, "below_conduction_band_eV": null}]}, "ground_state": {"method": "r²SCAN+rVV10", "program": "our DFT code", "energy_above_hull_meV_per_atom": 0, "magnetic_order": "none"}, "notes_on_the_results": {"notes": ["Charges from +1 to −1 were calculated, in a supercell of 112 atoms whose images lie 13.6 Å apart. There, at one mean-value k-point, away from Γ, VASP relaxed 13 defect structures with PBEsol, and then, with r²SCAN+rVV10, the best at each charge that the defect held. A relaxation stops, often at its first step in the second functional, once it is predicted to gain under 4 meV more in the first or 8 meV in the second, and that gain is counted. One that runs out of steps may have up to 50 meV left. The size correction (after Kumagai and Oba) uses a static permittivity of 22 to 40 by axis. Of three sites it is on the one that is lowest at a charge of +1, by 0.10 and 0.14 eV in PBEsol. Its other charges were started only there, and on another site its levels may differ. Of the 18 sites that Se has, only three were calculated.", "VASP then ran HSE06 on two of the defect's structures and on the perfect cell, with the atoms held. Those are the states that were stable in r²SCAN or might become so, and the hybrid hasn't tested any other charge. The valence-band top is the perfect cell's highest level, moved by r²SCAN's step from its k-point to the true top, and the gap of 2.0 eV is HSE06's by our DFT code. These values leave out spin–orbit coupling, which narrows the ground state's gap by 0.39 eV.", "As the Fermi level rises through the gap, the defect's charge seems to go from +1 to −1. (+1/−1) isn't settled: at a charge of 0, the search for a trapped electron found only one that has at most a quarter of its orbital on any one atom, and whose depth this method can't give. Whatever that state's energy, the charges +1 and −1 cross 1.55 eV above the valence-band top and 0.50 eV below the conduction-band bottom, so the donor level is at least that deep. The charge of −1 may not be stable at all, since the state at a charge of 0 may lie lower.", "Counting from the valence-band top, the study from r²SCAN+rVV10's energies, in the same gap, has (+1/−1) unsettled at 1.41 eV.", "At a charge of +1, it has 1 P at 1.61 Å, where Se had 1 P at 2.16 Å, and lies 0.7 Å off the site. At a charge of −1, it has 1 Bi at 2.13 Å and 1 P at 2.44 Å, where Se had 1 P at 2.16 Å, and lies 1.3 Å off the site.", "Another form of this crystal is 1 meV per atom lower, so this one may be unstable to a distortion that this supercell can't hold.", "The remaining notes are on the crystal's structure and ground state.", "The ground state's band edges weren't searched for again with spin–orbit coupling, so its gap with that may be too wide."]}, "run_times": {"this_property": ["Our DFT code, r²SCAN single point, 2 runs (56 atoms): 22 s (6 k-points) and 65 s (30 k-points) on 16 vCPUs (AMD EPYC).", "Our DFT code, r²SCAN single point with band energies, 4 runs (56 atoms): from 45 s (18 k-points, bands at 4 k-points) to 2.5 min (6 k-points, bands at 70 k-points) on 16 vCPUs (AMD EPYC), summing to 6.3 min.", "Our DFT code, HSE06 single point with band energies (56 atoms, 4 k-points, bands at 3 k-points): 31 min on 32 vCPUs (AMD EPYC).", "Our DFT code, r²SCAN DFPT Γ-point phonons, permittivity and Born charges with their ground state (56 atoms, 12 k-points, further k-points of its own for the field's response): 33 min on 16 vCPUs (AMD EPYC).", "pydefect, finite-size charge corrections, 22 runs: 2 to 7 s each on 4 vCPUs, summing to 59 s.", "Its runs, timed or not, include those on the perfect crystal, and the semilocal search for the defect's structures."]}}